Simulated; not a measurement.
{"formula": "CaIrGe", "space_group": "P2_1/c", "property": "Bader charges", "method": {"name": "r²SCAN, with Bader's analysis of the density", "program": "our DFT code", "known_error": "In our tests on over 100 crystals, our DFT code's and VASP's mean charges of an element differed by 0.01 e in the median, and by about 0.3 e at most, in perchlorates, where our DFT code's match a calculation with all the electrons."}, "notes": ["A Bader charge is not an oxidation state: in a salt it's usually smaller, and in an alloy it also counts how the atoms share the space.", "Our own script averages the atoms' charges, and gives any maximum of the density on a bond between two like atoms of a non-metal or metalloid to those atoms.", "Electrons between the atoms, as in an electride, count as an atom's unless the density has a maximum there.", "The values leave out spin–orbit coupling."], "caution": "The crystal's structure or ground state is in some doubt; see the notes after the results.", "structure": {"cell": {"a": 5.932, "b": 5.705, "c": 7.776, "beta": 114.71}, "sites": [["Ca", "4e", 0.2066, 0.1291, 0.3868], ["Ir", "4e", 0.3919, 0.6071, 0.3061], ["Ge", "4e", 0.2263, 0.6305, 0.5397]], "relaxed_in": "r²SCAN", "starting_structure": "a calculated one from the Alexandria database"}, "values": {"mean_charges_e": {"Ca": 1.4, "Ir": -1.24, "Ge": -0.17}, "mean_basin_volumes_Å3": {"Ca": 13.3, "Ir": 26.7, "Ge": 19.8}}, "ground_state": {"method": "r²SCAN", "program": "our DFT code", "energy_above_hull_meV_per_atom": 52, "magnetic_order": "none"}, "notes_on_the_results": {"notes": ["The remaining notes are on the crystal's structure and ground state.", "Another structure of this formula, one from Alexandria in space group P4/nmm, lies 28 meV per atom below the crystal."]}, "run_times": {"this_property": ["Our DFT code, r²SCAN single point with Bader charges (12 atoms, 420 k-points): 29 s on 16 vCPUs (Intel Xeon)."]}}